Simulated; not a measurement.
{"material": "amorphous Si₅₄Al₂₈Zr₁₈ oxide", "family": "silicate glasses and oxynitrides", "design": {"base": "Si", "second": "Al", "second_percent": 28, "third": "Zr", "third_percent": 18, "fourth": null, "fourth_percent": 0, "nitrogen": 0}, "nominal_atomic_percent": {"Al": 9.79, "O": 65.03, "Si": 18.88, "Zr": 6.29}, "method": "One cell of this glass, which learned potentials quenched from the melt and DFT then relaxed. One cell's values scatter about the glass's. Springs kept the hot anions from pairing. So fast a quench leaves more disorder than a real glass has, and the composition may really crystallise or unmix. VASP then calculated the cells in r²SCAN+rVV10 at one k-point, without spin. A cell counts as relaxed if no force is over 0.15 eV/Å. A learned potential proposes how the ions follow a strain or a field, and directions in which it slides are pinned. That can leave one cell's modulus a fifth too high. The moduli are Voigt's averages, an upper bound. Neighbours are counted within 1.32 times the cation's usual distance to its three nearest anions, and their means are over the cations. The mean bond length averages each kind of bond's median. The formation energy is from the elements' crystals and molecules, whose runs had their own cutoff and k-meshes, with no correction. The electrons' responses are plain r²SCAN's. The spectrum is of independent electrons on a finer mesh, with the empty bands raised by HSE06's shift. Tauc's line is fitted where α is 30,000 to 200,000 per cm, and no gap is given where it ends well below the cells' lowest transitions. The index is at 633 nm, from ε∞ in a finite field, with that spectrum's dispersion.", "check_against_measurements": {"summary": "Against measurements on dense films and bulk glasses of oxides and oxynitrides, this method's mean error, and its root-mean-square error in a change, were: density 1% low and 5% (45 cases); Young's modulus 18% low and 21% (29 cases); index 1% high and 3% (34 cases); dielectric constant κ 3% low and 37% (76 cases); Tauc gap 13% low and 23% (31 cases, and 1 with no value). Over amorphous materials of all sorts, they were 1% high and 2% for 50 bond lengths, and 1% high and 13% for 53 coordination numbers. No formation energy or thermal conductivity was compared.", "properties": {"density": {"bar": "met", "least_change_taken_as_resolved": "12%"}, "Young's modulus": {"bar": "missed, with an error in a change of 21% (23% among films), against a bar of 11% and 64% for predicting no change", "least_change_taken_as_resolved": "26%"}, "refractive index": {"bar": "missed, with an error in a change of 4.1% among films, against a bar of 3.5% and 19% for predicting no change", "least_change_taken_as_resolved": "7%"}, "dielectric constant κ": {"bar": "missed, with an error in a change of 37% (45% among films), against a bar of 15% and 90% for predicting no change", "least_change_taken_as_resolved": "45%"}, "Tauc gap": {"bar": "missed, with an error in a change of 23%, against a bar of 9% and 39% for predicting no change", "least_change_taken_as_resolved": "26%"}, "mean bond length": {"bar": "missed, with an error in a change of 2.7% among films, against a bar of 2% and 22% for predicting no change", "least_change_taken_as_resolved": "4%"}, "mean coordination number": {"bar": "missed, with an error in a change of 13% (15% among films), against a bar of 10% and 69% for predicting no change", "least_change_taken_as_resolved": "17%"}}}, "atoms_in_the_cell": {"Al": 10, "O": 65, "Si": 19, "Zr": 6}, "density_g_per_cm3": 2.875, "youngs_modulus_gpa": 87.836, "mean_coordination": 4.371, "mean_bond_length_angstrom": 1.779, "formation_energy_ev_per_atom": -3.118, "bulk_modulus_gpa": 55.328, "shear_modulus_gpa": 35.549, "failures": [], "structure_from_the_learned_potential": {"cubic_cell_side_angstrom": 11.147, "positions_angstrom": {"Al": [[8.561, 10.292, 6.761], [2.124, 1.945, 0.054], [11.082, 6.528, 1.35], [8.317, 0.996, 4.44], [11.054, 0.848, 5.153], [5.395, 10.838, 4.349], [0.587, 9.326, 2.001], [7.585, 3.959, 9.979], [6.004, 6.128, 0.638], [1.916, 11.14, 8.798]], "O": [[9.476, 3.538, 10.198], [7.654, 9.235, 5.746], [2.77, 7.163, 8.189], [4.7, 6.384, 6.864], [0.061, 4.831, 8.543], [5.317, 8.5, 8.201], [1.877, 1.275, 7.655], [0.547, 1.933, 10.459], [4.597, 10.219, 5.749], [0.788, 9.983, 9.465], [9.408, 0.193, 5.581], [5.322, 10.34, 10.064], [3.211, 9.027, 10.614], [6.66, 0.758, 5.132], [9.3, 6.875, 1.383], [7.197, 0.019, 0.665], [10.396, 4.497, 4.04], [0.785, 8.03, 0.814], [2.727, 4.771, 6.814], [4.604, 5.198, 0.595], [9.303, 0.907, 9.843], [6.911, 2.346, 10.057], [0.173, 7.742, 8.472], [2.176, 10.045, 2.806], [2.907, 0.507, 10.247], [2.417, 6.112, 10.696], [3.194, 2.632, 5.368], [7.522, 9.198, 9.568], [9.844, 8.723, 10.315], [6.623, 4.666, 5.897], [9.756, 1.877, 1.116], [9.227, 4.314, 6.394], [10.974, 2.469, 5.735], [0.568, 6.385, 2.913], [4.373, 5.014, 4.724], [0.195, 9.054, 3.713], [6.045, 7.629, 10.716], [8.035, 8.898, 1.628], [8.565, 7.505, 3.935], [10.736, 10.578, 1.362], [4.073, 4.984, 9.113], [0.277, 6.255, 5.656], [10.844, 1.083, 3.447], [8.559, 0.175, 2.823], [7.288, 0.081, 7.667], [4.972, 1.383, 7.173], [2.26, 1.343, 1.688], [11.116, 5.301, 0.132], [9.818, 9.808, 7.789], [6.275, 10.134, 3.072], [8.654, 6.977, 6.556], [9.353, 6.17, 9.487], [4.16, 10.782, 1.241], [6.736, 6.692, 2.115], [3.994, 0.551, 3.708], [6.285, 7.099, 5.078], [1.385, 10.977, 5.25], [7.492, 4.595, 8.381], [2.487, 8.566, 5.214], [2.869, 3.429, 10.892], [8.619, 2.666, 4.389], [7.357, 5.372, 10.979], [2.94, 10.099, 7.794], [1.857, 4.626, 4.309], [7.469, 2.449, 6.911]], "Si": [[7.415, 10.356, 2.001], [5.515, 5.766, 5.575], [10.095, 0.665, 2.13], [9.851, 3.421, 5.098], [1.56, 9.556, 4.39], [0.51, 5.503, 4.222], [8.121, 7.421, 2.408], [6.483, 1.202, 6.767], [3.509, 5.749, 7.821], [3.147, 0.222, 2.385], [10.619, 9.166, 8.979], [7.802, 7.687, 5.381], [3.036, 4.22, 5.297], [7.68, 4.044, 6.922], [3.888, 10.461, 10.845], [3.48, 4.869, 10.659], [10.395, 4.95, 9.914], [5.943, 8.838, 9.597], [10.123, 2.01, 10.679]], "Zr": [[7.376, 0.483, 9.893], [3.837, 8.686, 6.83], [1.805, 7.788, 10.012], [10.387, 6.23, 7.29], [8.342, 7.507, 10.614], [3.188, 0.888, 6.284]]}}, "structure_relaxed_by_dft": {"cubic_cell_side_angstrom": 11.136, "positions_angstrom": {"Al": [[8.557, 10.295, 6.746], [2.12, 1.934, 0.049], [11.088, 6.514, 1.343], [8.301, 1.007, 4.432], [11.047, 0.867, 5.149], [5.392, 10.822, 4.348], [0.572, 9.309, 1.999], [7.577, 3.955, 9.976], [5.996, 6.123, 0.642], [1.908, 0.001, 8.783]], "O": [[9.462, 3.53, 10.18], [7.655, 9.243, 5.721], [2.759, 7.146, 8.181], [4.705, 6.37, 6.867], [0.071, 4.828, 8.531], [5.307, 8.495, 8.188], [1.866, 1.282, 7.634], [0.545, 1.932, 10.443], [4.594, 10.201, 5.743], [0.784, 9.983, 9.453], [9.399, 0.215, 5.574], [5.316, 10.335, 10.05], [3.204, 9.012, 10.589], [6.648, 0.765, 5.129], [9.312, 6.86, 1.392], [7.194, 0.006, 0.663], [10.376, 4.518, 4.037], [0.781, 8.021, 0.807], [2.732, 4.753, 6.808], [4.599, 5.188, 0.61], [9.298, 0.891, 9.819], [6.904, 2.342, 10.052], [0.174, 7.741, 8.461], [2.159, 10.029, 2.807], [2.9, 0.506, 10.232], [2.406, 6.091, 10.688], [3.204, 2.618, 5.342], [7.517, 9.189, 9.561], [9.833, 8.708, 10.305], [6.624, 4.669, 5.887], [9.737, 1.879, 1.107], [9.218, 4.327, 6.393], [10.97, 2.489, 5.729], [0.592, 6.392, 2.905], [4.366, 5.015, 4.717], [0.169, 9.048, 3.711], [6.028, 7.624, 10.711], [8.061, 8.89, 1.647], [8.572, 7.476, 3.948], [10.72, 10.566, 1.354], [4.083, 4.978, 9.113], [0.286, 6.268, 5.65], [10.845, 1.095, 3.441], [8.556, 0.187, 2.821], [7.282, 0.078, 7.655], [4.963, 1.382, 7.178], [2.247, 1.33, 1.681], [11.109, 5.279, 0.137], [9.804, 9.796, 7.774], [6.276, 10.121, 3.074], [8.628, 6.978, 6.576], [9.348, 6.161, 9.48], [4.149, 10.754, 1.242], [6.746, 6.698, 2.106], [3.986, 0.536, 3.707], [6.275, 7.105, 5.076], [1.374, 10.967, 5.247], [7.481, 4.598, 8.382], [2.472, 8.551, 5.211], [2.876, 3.411, 10.876], [8.609, 2.676, 4.386], [7.351, 5.369, 10.973], [2.93, 10.096, 7.78], [1.847, 4.611, 4.305], [7.464, 2.452, 6.911]], "Si": [[7.422, 10.344, 2.006], [5.511, 5.766, 5.567], [10.091, 0.672, 2.127], [9.839, 3.436, 5.094], [1.539, 9.545, 4.391], [0.516, 5.51, 4.217], [8.136, 7.407, 2.417], [6.475, 1.206, 6.763], [3.51, 5.735, 7.818], [3.135, 0.212, 2.383], [10.604, 9.165, 8.97], [7.796, 7.687, 5.382], [3.035, 4.208, 5.287], [7.673, 4.049, 6.923], [3.879, 10.446, 10.83], [3.479, 4.855, 10.656], [10.387, 4.938, 9.905], [5.935, 8.827, 9.587], [10.108, 2.004, 10.656]], "Zr": [[7.366, 0.476, 9.879], [3.825, 8.669, 6.821], [1.794, 7.767, 9.997], [10.374, 6.225, 7.282], [8.335, 7.496, 10.621], [3.189, 0.881, 6.279]]}}, "run_times": ["melt and quench on the learned potential PET-MAD-S 1.6 (with VASP's single points, to correct its pressure), 6 runs (100 to 103 atoms): 2,897 to 7,763 s each on 4 vCPUs (AMD EPYC, Intel Xeon).", "r²SCAN+rVV10 relaxation in VASP, 6 runs (100 to 103 atoms): 280 to 912 s each on 16 vCPUs (AMD EPYC, Intel Xeon).", "r²SCAN response to a field in VASP, 4 runs (100 to 103 atoms): 1,204 to 1,927 s each on 16 vCPUs (AMD EPYC).", "r²SCAN response to a field in VASP (again, by damped steps, as the Born charges had missed their sum rule), 2 runs (100 atoms): 2,067 to 3,149 s each on 16 vCPUs (AMD EPYC).", "r²SCAN+rVV10 force constants in VASP, 4 runs (100 to 103 atoms): 554 to 741 s each on 16 vCPUs (AMD EPYC, Intel Xeon).", "r²SCAN+rVV10 elastic constants in VASP, 6 runs (100 to 103 atoms): 725 to 1,256 s each on 16 vCPUs (AMD EPYC, Intel Xeon).", "HSE06 levels in VASP, 4 runs (100 to 103 atoms): 228 to 350 s each on 16 vCPUs (AMD EPYC).", "r²SCAN optical spectrum in VASP, 4 runs (100 to 103 atoms): 592 to 1,008 s each on 16 vCPUs (AMD EPYC)."]}